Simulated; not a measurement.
{"formula": "Y2TiGaN", "space_group": "P4/mmm", "property": "electric field gradients and quadrupole couplings", "method": {"name": "r²SCAN", "program": "dft", "known_error": "In our tests on 74 crystals, none a known magnet or with a U, 83 quadrupole couplings lay typically 10% from the measured ones, but small ones can be far off, and in four salts with nearly degenerate d orbitals Fe's Mössbauer splittings were mostly 1.6 to 3 times too large."}, "notes": ["The gradients are for atoms at rest. Vzz is the tensor's principal value of largest size. A coupling is the size of eQVzz/h, for the isotope's tabulated quadrupole moment Q (Stone, IAEA, INDC(NDS)-0833, 2021).", "The gradients are those of the magnetic state, whose order, uneven filling of the orbitals or slight distortion can give a site a gradient or an asymmetry that the structure's symmetry forbids. Where it makes a site's atoms differ, the largest is given. An NQR line leaves out the hyperfine field of that order, which would split it.", "The remaining notes are on the crystal's structure and ground state.", "r²SCAN can give a metal moments that are too large, or that the real one lacks, and can choose the wrong order."], "caution": "Some of these results are doubtful; see the notes after them.", "structure": {"cell": {"a": 4.829, "c": 4.082}, "sites": [["Y", "2e", 0, 0.5, 0.5], ["Ti", "1a", 0, 0, 0], ["Ga", "1c", 0.5, 0.5, 0], ["N", "1b", 0, 0, 0.5]], "relaxed_in": "r²SCAN", "starting_structure": "a calculated one from the Alexandria database"}, "values": {"sites": {"Y": {"Vzz_1e21_V_per_m2": -10.7, "asymmetry": 0.32}, "Ti": {"Vzz_1e21_V_per_m2": -12.4, "asymmetry": 0.0, "isotope": "49Ti", "quadrupole_coupling_size_MHz": 74.2, "highest_NQR_line_MHz": 15.9}, "Ga": {"Vzz_1e21_V_per_m2": -3.58, "asymmetry": 0.0, "Vzz_axis": "along c", "isotope": "69Ga", "quadrupole_coupling_size_MHz": 14.8, "highest_NQR_line_MHz": 7.4}, "N": {"Vzz_1e21_V_per_m2": -2.36, "asymmetry": 0.0, "isotope": "14N", "quadrupole_coupling_size_MHz": 1.17, "highest_NQR_line_MHz": 0.874}}}, "ground_state": {"method": "r²SCAN", "program": "dft", "energy_above_hull_meV_per_atom": 77, "magnetic_order": "ferromagnetic"}, "notes_on_the_results": {"notes": ["By Löwdin's projections, Ga's p orbital along the axis of Vzz holds 0.91 electrons, and the two across it 0.90 each on average. These counts move charge from anions to cations, so they compare only between sites with like neighbours, and to about 0.03 electron. In our tests an imbalance of under 0.2 electron followed the gradient poorly.", "At Y, Ti and N, a coarser mesh of k-points may change the gradient by up to a quarter, or by 0.04 × 10²¹ V/m² where it is small."]}, "run_times": {"this_property": ["r²SCAN single point with electric field gradients (5 atoms, 4,032 k-points, spin-polarised): 30 s on 16 vCPUs (Intel Xeon).", "r²SCAN single point with electric field gradients (5 atoms, 1,936 k-points, spin-polarised): 95 s on 4 vCPUs (Intel Xeon).", "r²SCAN single point (5 atoms, 896 k-points, spin-polarised): 54 s on 4 vCPUs (Intel Xeon).", "Together these used 18 vCPU-minutes."]}}